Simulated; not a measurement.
{"formula": "Ba2BiInSe5", "space_group": "Cmc2_1", "property": "effective masses", "method": {"name": "r²SCAN+rVV10 without spin–orbit coupling or phonons, as the bare bands' conductivity masses, averaged over each edge's carriers at 300 K", "program": "The DFT code and BoltzTraP2 26.3.1", "known_error": "In our tests against HSE06 with spin–orbit coupling, r²SCAN's mean masses were 8% off for the electrons of 12 semiconductors and 13% off for the holes of nine, which were mostly too light."}, "notes": ["A carrier's mass is the harmonic mean over directions.", "The distance to the next band is the least at one k-point, among the states within 0.1 eV of the edge.", "Spin–orbit coupling on its heavy atoms can change the masses markedly.", "Coordinates of k are in the reciprocal axes of the conventional cell."], "caution": "The crystal's structure or ground state is in some doubt; see the notes after the results.", "structure": {"cell": {"a": 4.325, "b": 19.093, "c": 13.23}, "sites": [["Ba", "4a", 0, 0.1134, 0], ["Ba", "4a", 0, 0.129, 0.3735], ["Bi", "4a", 0, 0.2163, 0.6632], ["In", "4a", 0, 0.442, 0.2438], ["Se", "4a", 0, 0.045, 0.6322], ["Se", "4a", 0, 0.2847, 0.0177], ["Se", "4a", 0, 0.3125, 0.32], ["Se", "4a", 0, 0.3585, 0.6843], ["Se", "4a", 0, 0.4957, 0.914]], "relaxed_in": "r²SCAN+rVV10", "starting_structure": "a measured one from the Crystallography Open Database"}, "values": {"electron_mass_mₑ": 0.25, "electron_masses_by_direction_mₑ": {"along a": 0.16, "along c": 0.28, "along b": 0.5}, "electron_density_of_states_mass_mₑ": 0.27, "effective_density_of_conduction_states_at_300_K_per_cm3": 3.4e+18, "conduction_bottom_at": "Γ", "distance_to_the_next_conduction_band_eV": 0.44, "hole_mass_mₑ": 0.84, "hole_masses_by_direction_mₑ": {"along a": 0.58, "along c": 0.65, "along b": 3.3}, "hole_density_of_states_mass_mₑ": 1.5, "effective_density_of_valence_states_at_300_K_per_cm3": 4.5e+19, "valence_top_at": "near k = (0.26, 1, 0)", "distance_to_the_next_valence_band_eV": 0.31}, "ground_state": {"method": "r²SCAN+rVV10", "program": "dft", "energy_above_hull_meV_per_atom": 0, "magnetic_order": "none"}, "notes_on_the_results": {"notes": ["The remaining notes are on the crystal's structure and ground state.", "Spin–orbit coupling narrows the gap in r²SCAN+rVV10 little, if at all. In our tests on such compounds of Pb, Bi or Po, that gap was typically 20 to 30% narrower than HSE06's, which may itself be too wide."]}, "run_times": {"this_property": ["r²SCAN+rVV10 single point with band energies, 6 runs (18 atoms, 20 k-points): from 20 s (bands at 28 k-points) to 2.0 min (bands at 320 k-points) on 16 vCPUs (AMD EPYC), summing to 7.8 min.", "BoltzTraP2, band interpolation and Boltzmann transport (18 atoms, 5 bands, 527 irreducible k-points): 11 s on 4 vCPUs (AMD EPYC).", "Together these used 2.1 vCPU-hours."]}}